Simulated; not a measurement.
{"formula": "Y2NiPd", "space_group": "Pmc2_1", "property": "electric field gradients and quadrupole couplings", "method": {"name": "r²SCAN", "program": "our DFT code", "known_error": "In our tests on 74 crystals, 83 quadrupole couplings of various elements lay typically 10% from the measured ones, and within 25% four times in five, though small ones can be far off."}, "notes": ["The gradients are for atoms at rest. Vzz is the tensor's principal value of largest size. A coupling is the size of eQVzz/h, for the isotope's tabulated quadrupole moment Q (Stone, IAEA, INDC(NDS)-0833, 2021). A site's number counts its element's sites in the structure's order.", "The gradient at Pd is what is left of large parts that cancel. In our repeats of gradients over 0.3 × 10²¹ V/m² that passed our other checks, our DFT code's and VASP's sizes differed by over a quarter at 3 of 36 sites of Pd and 12 of 55 of Pt.", "The gradient at Ni is less sure than the known error says. In our repeats of gradients over 0.3 × 10²¹ V/m² that passed our other checks, our DFT code's and VASP's sizes differed by over a quarter at 17 of 48 sites of Ni and 12 of 44 of Ir, against 4% of all others."], "caution": "Some of these results are doubtful; see the notes after them.", "structure": {"cell": {"a": 4.379, "b": 5.488, "c": 7.056}, "sites": [["Y", "2a", 0, 0.1191, 0], ["Y", "2b", 0.5, 0.3913, 0.364], ["Ni", "2a", 0, 0.3892, 0.6407], ["Pd", "2b", 0.5, 0.1124, 0.7174]], "relaxed_in": "r²SCAN", "starting_structure": "a calculated one from the Open Quantum Materials Database"}, "values": {"sites": {"Y1": {"Vzz_1e21_V_per_m2": 3.89, "asymmetry": 0.9}, "Y2": {"Vzz_1e21_V_per_m2": -4.49, "asymmetry": 0.83}, "Ni": {"Vzz_1e21_V_per_m2": -2.72, "asymmetry": 0.61, "Vzz_axis": "along a", "isotope": "61Ni", "quadrupole_coupling_size_MHz": 10.7, "highest_NQR_line_MHz": 5.65}, "Pd": {"Vzz_1e21_V_per_m2": -8.14, "asymmetry": 0.63, "isotope": "105Pd", "quadrupole_coupling_size_MHz": 130, "highest_NQR_line_MHz": 36.6}}}, "ground_state": {"method": "r²SCAN", "program": "our DFT code", "energy_above_hull_meV_per_atom": 18, "magnetic_order": "none"}, "notes_on_the_results": {"notes": ["By Löwdin's projections, Ni's d orbitals hold 8.92 electrons, and dxy + dx²−y² − (dxz + dyz)/2 − dz² is +0.02, with z along the axis of Vzz. These counts move charge from anions to cations, so they compare only between sites with like neighbours, and to about 0.03 electron. A positive imbalance makes Vzz more positive, but uneven p orbitals, which aren't counted, often outweigh it.", "At Y1, Y2 and Pd, a coarser mesh of k-points may change the gradient by up to a quarter, or by 0.04 × 10²¹ V/m² where it is small.", "Where the asymmetry is near 1, Vzz's sign and axis say little.", "The remaining notes are on the crystal's structure and ground state.", "Another structure of this formula, one from OQMD in space group P2_1/m, lies 7 meV per atom below the crystal."]}, "run_times": {"this_property": ["Our DFT code, r²SCAN single point with electric field gradients, 2 runs (8 atoms): 21 s (1,120 k-points) and 46 s (2,288 k-points) on 16 vCPUs (AMD EPYC).", "Our DFT code, r²SCAN single point (8 atoms, 480 k-points): 42 s on 4 vCPUs (AMD EPYC).", "Together these used 21 vCPU-minutes."]}}